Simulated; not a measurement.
{"step": "NH2* + NH* → NH3* + N*", "face": "HfN(100)", "about": "Part of a network of reactions for the thermal atomic layer deposition of HfN on itself. The slab was cut from the crystal at rev-vdW-DF2's lattice (a = 4.529 Å), and is 6.9 Å thick, with its lowest 50% of atoms held and Hf and N outermost. In rev-vdW-DF2 it had the lowest surface energy of 6 endings with the film's own formula, of 6 low-index faces that aren't polar, each in its smallest cell. In rev-vdW-DF2's tests of this slab with Cl, CO and an adatom, a finer k-mesh than the energies' moved an energy of adsorption by up to 0.02 eV (1.1%), a wider cell (where the site was the same) by 0.01 eV (0.6%), and more held layers by 0.07 eV (3.0%), where the percentages are of those energies' mean size. Its low work function can bring the program's warning of density in the vacuum, but 7.5 Å more vacuum moved the energies of NH₃, NH₂ and Br by at most 0.001 eV (0.1% of their binding). Vibrations are taken on a rigid slab, so by the reduced mass the stretch of a bond to one of its N, other than H's, can be a quarter or more too low.", "method": "Plane-wave PAW DFT in our DFT code. rev-vdW-DF2 made the structures and vibrations, from starts that learned potentials proposed, and r²SCAN+rVV10, optB88-vdW and RPBE are single points on those structures. optB88-vdW is close kin to rev-vdW-DF2, so their agreement shows little, and RPBE has no dispersion, so it binds large fragments too weakly. A star marks what is adsorbed. Each fragment is alone in its cell on a clean face, where a film that grows is crowded and rough. Energies are electronic, with no zero-point energy unless they say so. The slab is Hf40N40, with its lowest 40 atoms held, in a cell of 1.03 nm² by 22.5 Å, with a dipole correction. Its k-mesh is 2×2 shifted for structures and 3×3 for energies, which are extrapolated from a Gaussian smearing of 0.2 eV. Each energy had a search for lower electronic states. rev-vdW-DF2's also tested for a magnet, and the other methods have spin only where it found one. Wavenumbers are with the slab held still, so by the reduced mass the stretch of a bond to one of its atoms is too low, by up to about half where that atom is much the lighter. Reactants and products are each at their lowest found, and apart, from runs that aren't among those timed here. Atoms count as bonded within 1.22 times the sum of their covalent radii plus 0.1 Å, and hollows of different stacking aren't told apart.", "search": "The learned potential PET-MAD began 18 scans and 40 guesses with the bonds half made, and refined the lowest, which it also tried at 24 other places. Another learned potential climbed from 32 copies of the lowest tops. DFT tried 1 of the lowest paths, and a lower one may exist. Moves between sites and conformers are taken to be faster than the step. One calculator jumped between all these structures, which is the likely cause of any warning on its trajectory's energy.", "known_errors": ["Against 15 barriers of small molecules on Ru, Rh, Ir and NiAl, derived from measurements (three are those of functionals that match molecular beams, one of them RPBE), the mean absolute error was 0.41 eV (46% of the mean size) in rev-vdW-DF2, 0.50 (55%) in r²SCAN+rVV10, 0.35 (39%) in optB88-vdW and 0.16 (18%) in RPBE. On average rev-vdW-DF2 put the 7 from the gas 0.56 eV (77%) too low, the 5 splittings on the surface 0.29 eV (31%) too low and the 3 recombinations 0.28 eV (22%) too high. In rev-vdW-DF2, 29 differences between them of over 0.2 eV (0.87 on average) were 58% off, and 86% had the right sign. So rev-vdW-DF2 missed our pass mark (0.2 eV and 25%, with differences under 50% off and 85% right in sign). RPBE met it. Trends between faces are barely tested. No measured case had a halogen, a precursor or a large ligand, or was on Mo or a silicide.", "A random 162 steps were searched again on PET-MAD alone, about three times as hard and from another seed. In rev-vdW-DF2 its top was over 0.1 eV lower (about 14% of a typical barrier) in 24, and that much higher in 11. Only 10 of the lower ones were converged saddles that lead to the products, and those were at most 0.5 eV lower.", "As a test of the program alone, VASP made r²SCAN+rVV10 single points on the same structures for 1099 steps of smaller fragments without spin. Its barriers differed from our DFT code's by a mean 0.004 eV (0.6% of their mean size), and by at most 0.03."], "outcome": "The top is a saddle that was converged on DFT's forces, with a negative curvature along its mode. DFT relaxations from its two sides gave the structures before and after it. Those could stop at 0.05 eV/Å, so either may be a shelf and no true minimum.", "top_above_the_reactants_eV": {"rev-vdW-DF2": 1.13, "r²SCAN+rVV10": 1.21, "optB88-vdW": 1.2, "RPBE": 1.29, "range": "0.16 eV, 13% of their mean size (0.08 eV without RPBE)"}, "reaction_energy_eV": {"rev-vdW-DF2": 1.4, "r²SCAN+rVV10": 1.51, "optB88-vdW": 1.45, "RPBE": 1.52, "range": "0.12 eV, 8% of their mean size (0.11 eV without RPBE)", "signs": "agree"}, "rates": {"about": "By transition-state theory, at kT/h over the highest in free energy of the top and the two sides, with no tunnelling, diffusion or count of equivalent paths. Where two fragments meet, a constant is per site, and is to be multiplied by both coverages. The adsorbate's atoms vibrate harmonically on a rigid slab, with imaginary modes and those under 50 cm⁻¹ raised to that, which understates the entropy of what is loosely bound.", "°C": [200, 300, 400], "forward": {"rev-vdW-DF2_zero_point_change_to_the_top_eV": -0.09, "rev-vdW-DF2_prefactor_over_the_top_at_300_°C_per_s": "2.2e+12", "log10_rate_constant_per_s": {"rev-vdW-DF2": [-1.7, 1.1, 3.0], "r²SCAN+rVV10": [-2.9, 0.1, 2.2], "optB88-vdW": [-2.3, 0.6, 2.6], "RPBE": [-2.9, 0.0, 2.1], "range": [1.2, 1.1, 0.9], "range_without_RPBE": [1.2, 1.0, 0.8]}}, "backward": "In every method its free energy only falls, so it's at the theory's ceiling of kT/h, about 1e13 per s."}, "in_rev-vdW-DF2": {"apart": {"NH2*": "N to 2 Hf", "NH*": "N to 1 Hf", "NH3*": "N to 1 Hf", "N*": "N to 2 Hf"}, "along_the_path": {"before": {"eV_against_the_top_on_the_structures_mesh": -1.06, "parting_N4–H5_Å": 1.04, "forming_N1–H5_Å": 2.81, "bonded": "N to 1 Hf; N to 2 Hf"}, "top": {"eV_against_the_top_on_the_structures_mesh": 0.0, "parting_N4–H5_Å": 1.44, "forming_N1–H5_Å": 1.26, "bonded": "N to 1 Hf; N to 2 Hf"}, "after": {"eV_against_the_top_on_the_structures_mesh": -0.12, "parting_N4–H5_Å": 2.0, "forming_N1–H5_Å": 1.06, "bonded": "N to 1 Hf; N to 2 Hf"}}, "at_the_top": {"bonds_to_the_slab_Å": {"N1–Hf(s)": [2.29], "N4–Hf(s)": [2.05, 2.07]}, "own_bonds_Å": {"N1–H2": 1.03, "N1–H3": 1.03, "N1–H5": 1.26}, "bader_charge_e": -1.53, "bader_charges_e": {"N1": -1.19, "H2": 0.33, "H3": 0.33, "N4": -1.44, "H5": 0.45}, "work_function_eV": {"clean": 2.87, "with_it": 3.12}, "d_band_centre_of_the_bonded_atoms_when_clean_eV": 1.44, "largest_move_of_a_slab_atom_Å": 0.43, "wavenumbers_cm-1": "1165i 140 246 367 394 437 498 606 638 733 1367 1482 1536 3340 3416", "structure_Å": "N1 0.00 0.00 2.17; H2 0.39 0.78 2.71; H3 0.08 -0.82 2.79; N4 -2.62 0.23 1.62; H5 -1.24 0.18 2.02; Hf(s) 0.72 -0.21 0.01; Hf(s) -3.23 1.62 0.24; Hf(s) -2.36 -1.18 0.12"}}, "notes": ["In rev-vdW-DF2, r²SCAN+rVV10, optB88-vdW, RPBE the top lies below the reactants or the products, so the barrier is only the rise to the higher of those."], "notes_on_the_results": {"doubts": ["The minimum just after the top lies 0.37 eV below the products apart, so the way back from there is that much higher."]}, "run_times": ["a search for a fragment's poses with the learned potential PET-MAD (83 atoms): 262 s on 16 vCPUs (Intel Xeon).", "a search for a step's saddles with the learned potential PET-MAD (85 atoms): 662 s on 16 vCPUs (AMD EPYC).", "rev-vdW-DF2 search for a saddle and its ends in our DFT code, with the learned potential PET-MAD choosing the steps (85 atoms): 538 s on 16 vCPUs (Intel Xeon).", "rev-vdW-DF2 relaxation of a slab in our DFT code (80 atoms): 41 s on 16 vCPUs (AMD EPYC).", "rev-vdW-DF2 single point on a slab in our DFT code, with a search for lower electronic states, 3 runs (80 to 85 atoms): 29 to 465 s each on 16 vCPUs (AMD EPYC).", "r²SCAN+rVV10 single point on a slab in our DFT code, with a search for lower electronic states, 2 runs (80 to 85 atoms): 322 to 399 s each on 16 vCPUs (Intel Xeon).", "optB88-vdW single point on a slab in our DFT code, with a search for lower electronic states, 2 runs (80 to 85 atoms): 75 to 164 s each on 16 vCPUs (AMD EPYC, Intel Xeon).", "RPBE single point on a slab in our DFT code, with a search for lower electronic states, 2 runs (80 to 85 atoms): 51 to 86 s each on 16 vCPUs (AMD EPYC).", "searches for saddles and their ends with a learned potential, and not DFT (85 atoms): 21 s on one shared H100.", "rev-vdW-DF2 force constants of an adsorbate by finite differences in our DFT code (85 atoms): 553 s on 16 vCPUs (AMD EPYC)."]}